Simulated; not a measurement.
{"formula": "Pd8Sb2P", "space_group": "C2/m", "property": "Bader charges", "method": {"name": "r²SCAN, with Bader's analysis of the density", "program": "our DFT code", "known_error": "In our tests on over 100 crystals, our DFT code's and VASP's mean charges of an element differed by 0.01 e in the median, and by about 0.3 e at most, in perchlorates, where our DFT code's match a calculation with all the electrons."}, "notes": ["Sites are numbered by element in the order of the structure's list, and are given only where an element's atoms differ by 0.05 e or more.", "A Bader charge is not an oxidation state: in a salt it's usually smaller, and in an alloy it also counts how the atoms share the space.", "Our own script averages the atoms' charges, and gives any maximum of the density on a bond between two like atoms of a non-metal or metalloid to those atoms.", "Electrons between the atoms, as in an electride, count as an atom's unless the density has a maximum there.", "The values leave out spin–orbit coupling."], "structure": {"cell": {"a": 14.677, "b": 4.411, "c": 5.85, "beta": 110.58}, "sites": [["Pd", "4i", 0.1035, 0, 0.4027], ["Pd", "4i", 0.1462, 0, 0.9278], ["Pd", "4i", 0.3024, 0, 0.7469], ["Pd", "4i", 0.4861, 0, 0.2191], ["Sb", "4i", 0.3226, 0, 0.3146], ["P", "2a", 0, 0, 0]], "relaxed_in": "r²SCAN", "starting_structure": "a calculated one from the Alexandria database"}, "values": {"mean_charges_e": {"Pd": -0.15, "Sb": 0.58, "P": 0.08}, "charges_of_unlike_sites_e": {"Pd1": -0.14, "Pd2": -0.19, "Pd3": -0.2, "Pd4": -0.09}, "mean_basin_volumes_Å3": {"Pd": 16.3, "Sb": 17.3, "P": 12.5}}, "ground_state": {"method": "r²SCAN", "program": "our DFT code", "energy_above_hull_meV_per_atom": 36, "magnetic_order": "none"}, "run_times": {"this_property": ["Our DFT code, r²SCAN single point with Bader charges (11 atoms, 540 k-points): 19 s on 16 vCPUs (AMD EPYC)."]}}